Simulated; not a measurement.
{"material": "amorphous Si₅₀Al₃₅Sr₁₅ oxynitride with 11% N", "nominal_atomic_percent": {"Al": 13.53, "N": 6.75, "O": 54.61, "Si": 19.32, "Sr": 5.8}, "how_its_cells_were_made": "The learned potential PET-MAD-S 1.6 cooled 6 melts of about 99 atoms (starting temperature 3800 to 4500 K) at 84 to 98 K/ps, with its pressure corrected to DFT's, to 45% of their starting temperature, and then to 300 K in a few ps. VASP, in r²SCAN+rVV10 without spin, then relaxed each glass's atoms and volume at 0 K. Springs kept the hot anions from pairing. So fast a quench leaves more disorder than a real glass has, and the composition may really crystallise or unmix.", "cell": "Number 4 of 6. One cell's values scatter about the glass's.", "atoms_in_the_cell": {"Al": 13, "N": 7, "O": 55, "Si": 20, "Sr": 6}, "structure": {"method": "A learned potential's quench, last relaxed in r²SCAN+rVV10 by our DFT code.", "cubic_cell_side_angstrom": 10.996, "positions_angstrom": {"Al": [[10.67, 6.6, 7.91], [5.91, 7.11, 3.89], [0.46, 2.26, 3.89], [2.11, 10.94, 8.06], [8.67, 5.62, 5.55], [2.81, 1.1, 10.65], [9.75, 7.28, 2.82], [10.46, 9.53, 9.3], [10.33, 3.77, 6.82], [6.13, 4.36, 9.12], [6.71, 2.69, 4.7], [3.42, 3.06, 4.53], [6.4, 5.41, 1.02]], "N": [[3.37, 10.3, 3.6], [10.56, 7.5, 9.5], [0.01, 4.83, 8.14], [0.56, 0.02, 3.93], [9.8, 9.16, 2.75], [2.28, 0.4, 6.24], [8.54, 6.45, 3.9]], "O": [[0.31, 5.27, 10.91], [6.11, 5.67, 2.86], [2.76, 3.09, 6.26], [0.3, 2.51, 5.73], [7.65, 9.23, 0.78], [3.38, 0.61, 9.09], [3.7, 3.79, 2.89], [10.42, 4.99, 5.42], [9.55, 2.36, 7.59], [5.67, 3.7, 1.07], [10.1, 9.64, 0.12], [7.53, 8.99, 6.04], [1.3, 7.58, 0.64], [2.29, 1.77, 3.95], [10.5, 2.92, 10.03], [9.22, 6.99, 6.76], [7.29, 1.92, 3.24], [3.1, 10.97, 0.96], [1.24, 9.67, 8.83], [5.82, 5.36, 7.79], [2.49, 8.41, 5.28], [7.17, 2.97, 8.77], [4.58, 3.55, 9.3], [9.64, 6.98, 1.07], [10.11, 9.15, 5.51], [9.16, 9.19, 8.08], [1.09, 1.03, 10.67], [3.67, 6.71, 6.96], [5.98, 6.49, 5.5], [3.4, 2.69, 0.43], [1.96, 3.71, 9.6], [5.02, 9.14, 5.47], [4.78, 1.39, 2.25], [1.1, 1.61, 8.11], [4.2, 7.59, 3.51], [5.02, 2.65, 4.96], [6.73, 8.43, 3.13], [8.92, 0.18, 4.31], [7.62, 4.21, 4.5], [10.01, 0.31, 9.25], [6.04, 7.26, 0.77], [9.94, 2.3, 3.03], [2.01, 5.78, 5.08], [0.31, 6.54, 3.33], [1.16, 7.23, 7.18], [6.96, 5.24, 10.34], [5.22, 9.79, 1.56], [7.2, 2.15, 6.29], [5.83, 7.97, 7.71], [8.03, 4.73, 1.7], [5.87, 10.63, 7.53], [8.77, 0.46, 1.63], [8.49, 4.43, 6.89], [3.51, 5.45, 10.91], [1.03, 3.97, 3.55]], "Si": [[8.06, 2.89, 7.41], [7.7, 5.19, 3.2], [1.62, 1.98, 6.55], [0.6, 5.3, 4.33], [2.13, 0.19, 4.52], [10.14, 10.1, 4.18], [6.08, 9.32, 6.73], [10.9, 6.9, 0.05], [3.82, 8.86, 4.44], [6.36, 8.63, 1.6], [0.05, 1.45, 9.48], [9.0, 8.66, 6.59], [3.4, 4.0, 10.28], [8.72, 1.24, 3.11], [4.18, 10.87, 2.15], [4.47, 2.91, 1.76], [9.07, 9.84, 1.34], [5.33, 6.6, 6.95], [2.3, 7.01, 6.1], [0.42, 4.26, 9.64]], "Sr": [[8.24, 2.84, 0.26], [1.06, 9.89, 1.51], [7.82, 7.54, 9.8], [2.62, 6.01, 2.13], [4.93, 1.75, 7.39], [2.43, 7.53, 9.39]]}}, "density": {"method": "The volume that VASP's r²SCAN+rVV10 gave after the learned potential's quench.", "known_error": "It was 4% from the measured density (root mean square) in 45 oxide glasses and dense films.", "g_per_cm3": 3.02}, "thermal_conductivity": {"method": "Calculated by the harmonic theory of Allen and Feldman, in r²SCAN+rVV10 without spin, by our plane-wave PAW DFT code. That relaxed the cell's atoms again at its volume, to 0.003 eV/Å, and found its force constants by perturbation theory, at 500 eV and Γ. They were interpolated to 4×4×4 wavevectors, with the long-ranged forces of the Born charges. A mode's diffusivity sums its couplings to the others by the heat flux, and we gave that sum's delta function a Gaussian's standard deviation of 1.4 meV, which is four spacings of the lower half of the modes. The modes have Bose–Einstein statistics, and the structure is frozen at every temperature. Anharmonicity, the long free paths of sound waves, any electrons' heat and a film's interfaces are left out.", "known_error": "It usually reads low, and it failed its check on films. For about 55 bulk oxide glasses at room temperature, it gave a median 0.8 of the measured value, and 0.65 to 1.1 for eight in ten. About a quarter of those were measured as diffusivities, which we multiplied by our own heat capacities. For 19 oxide and nitride films the median was 0.8 too, but that range was 0.5 to 1.6, and it predicted the changes between one laboratory's films no better than assuming none. In–Zn and In–Ga–Zn oxides read 0.45 to 0.75, and no oxide of Hf or Zr could be checked. Other temperatures are nearly unchecked, and the cold values can be much lower still, as Si₃N₄'s was at 100 K.", "at_300_k_w_per_m_k": 0.921, "along_x_y_and_z_at_300_k_w_per_m_k": [0.963, 0.866, 0.932], "by_temperature_w_per_m_k": {"100 K": 0.413, "150 K": 0.607, "200 K": 0.747, "250 K": 0.847, "300 K": 0.921, "400 K": 1.02, "500 K": 1.08, "600 K": 1.11}}, "dielectric_response": {"method": "Perturbation theory in r²SCAN+rVV10 by our DFT code, on a shifted 2×2×2 mesh, with the ions' part from the harmonic modes at Γ. One soft mode can dominate that part in a cell.", "known_error": "These weren't themselves checked against measurements. In 356 oxide cells both constants were a median 2% above those of a method in VASP, whose static constant erred by about 25% against measured oxides. That one was 1.6 to 1.8 times too high for five of nine films with much La or Zr, and only 0.4 to 0.6 of the four highest measured constants, those of Nb₂O₅, SrTa₂O₆, LaLuO₃ and a bismuth borate.", "electronic_dielectric_constant": 2.67, "static_dielectric_constant": 7.14, "mean_born_charges_e": {"Al": 2.71, "N": -2.09, "O": -1.77, "Si": 3.09, "Sr": 2.45}}, "run_times": ["r²SCAN+rVV10 relaxation, perturbation theory with a field and Allen–Feldman sums in our DFT code (101 atoms): 380 s on 16 vCPUs (AMD EPYC)."]}